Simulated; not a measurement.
{"fragment": "Cl", "formula": "Cl", "covered_by": "CH3*, 6 in the cell, or 5.6 a nm²", "face": "RuAl(100)", "about": "Part of a network of reactions for the thermal atomic layer deposition of RuAl on itself. The slab was cut from the crystal at rev-vdW-DF2's lattice (a = 2.993 Å), and is 8.8 Å thick, with its lowest 57% of atoms held and Al outermost. In rev-vdW-DF2 it had the lowest surface energy of 8 endings of 5 low-index faces that aren't polar, each in its smallest cell, at chemical potentials midway between those of the film's equilibria with its two neighbouring solids. In rev-vdW-DF2's tests of this slab with Cl, CO and an adatom, a finer k-mesh than the energies' moved an energy of adsorption by up to 0.02 eV (0.9%), a wider cell (where the site was the same) by 0.02 eV (0.9%), and more held layers by 0.02 eV (1.2%), where the percentages are of those energies' mean size.", "method": "Plane-wave PAW DFT in our DFT code. rev-vdW-DF2 made the structures and vibrations, from starts that learned potentials proposed, and r²SCAN+rVV10, optB88-vdW and RPBE are single points on those structures. optB88-vdW is close kin to rev-vdW-DF2, so their agreement shows little. RPBE has no dispersion, so it binds large fragments too weakly, to the slab and to each other. A star marks what is adsorbed. Energies are electronic, with no zero-point energy unless they say so. PET-MAD ran with D3 dispersion. The slab is Al48Ru36, with its lowest 48 atoms held, in a cell of 1.07 nm² by 25 Å, with a dipole correction. Its k-mesh is 2×2 shifted for structures and 3×3 for energies, which are extrapolated from a Gaussian smearing of 0.2 eV. Each energy had a search for lower electronic states. rev-vdW-DF2's also tested for a magnet, and the other methods have spin only where it found one. In a bond or a structure the slab's atoms are marked (s) and the layer's (l), and z is from the slab's highest atom under the layer alone. Atoms count as bonded within 1.22 times the sum of their covalent radii plus 0.1 Å, and hollows of different stacking aren't told apart. Wavenumbers are with the slab held still, so by the reduced mass the stretch of a bond to one of its atoms is too low, by up to about half where that atom is much the lighter. The layer is held still too, so the stretch of a heavy atom's bond to one of its light atoms can be several times too low. The layer's copies are spectators, and whatever the equation names is added to them. Every structure has that same count, which stay whole on the slab but are arranged anew, and its energy is taken against the layer alone, as its own search arranged it, which needn't be the lowest way. What is added can squeeze the spectators into the rest of a small cell, which can cost more than on a wide face at this coverage. Only a metal atom that is added, bare or in a complex, may bond to spectators, and not if one of its ligands is their like. Any other bond to one counts as another species, and so as another step. Whether such a layer would form, or last at a process's temperature, isn't tested here.", "the_layer_alone_in_rev-vdW-DF2": {"copies_by_their_bonds": {"C to 1 Al": 6}}, "known_errors": ["Against 9 binding energies of H, O and small molecules on Ru, Rh and Ir, derived from measurements, the mean absolute error was 0.33 eV (29% of the mean size) in rev-vdW-DF2, 0.49 (43%) in r²SCAN+rVV10, 0.33 (29%) in optB88-vdW and 0.29 (25%) in RPBE. In rev-vdW-DF2, all of them were too strong. RPBE's error is mostly that of NH₃ and two alkanes, which it binds too weakly or not at all. In rev-vdW-DF2, 7 differences between them of over 0.2 eV (0.61 on average) were 25% off, and 100% had the right sign. So rev-vdW-DF2 missed our pass mark (0.2 eV and 25%, with differences under 50% off and 85% right in sign). Trends between faces are barely tested. No measured case had a halogen, a precursor or a large ligand, or was on Mo or a compound.", "That check is of clean faces. Among spectators only two values were checked, water's binding among O on Ru and CO's barrier to burning among O on Rh (with 0.44 of a layer, against the measured 0.5), and the mean absolute error was 0.18 eV (20% of the mean size) in rev-vdW-DF2, 0.33 (37%) in r²SCAN+rVV10, 0.18 (21%) in optB88-vdW and 0.27 (30%) in RPBE. These are too few for a pass.", "A lower arrangement may exist. A fragment that is no step's reactant has seldom had such a start.", "Of 161 random states and tops on covered faces, a search twice as long from another seed found one lower by over 0.1 eV for 29 (18%), by 1.12 eV at most, and only a higher one for 25. It found one for 1 of the 2 that had none.", "In 14 random cases with no spin in the narrower cells, VASP's r²SCAN+rVV10 gave the saddles' heights over their two ends within 0.008 eV of this program's on average (1.0% of their mean size), and 0.04 eV at worst."], "search": "The learned potential PET-MAD relaxed 56 starts, and then 32 changes to the lowest. Another learned potential relaxed the lowest again. DFT relaxed 5 of the proposed structures.", "reaction": "Cl(g) → Cl*", "its_energy_eV": {"covered": {"rev-vdW-DF2": -3.79, "r²SCAN+rVV10": -3.79, "optB88-vdW": -3.81, "RPBE": -3.21, "range": "0.60 eV, 16% of their mean size (0.02 eV without RPBE)", "signs": "agree"}, "clean": {"rev-vdW-DF2": -4.21, "r²SCAN+rVV10": -4.2, "optB88-vdW": -4.24, "RPBE": -3.91}}, "rise_from_the_clean_face_eV": {"rev-vdW-DF2": 0.42, "r²SCAN+rVV10": 0.41, "optB88-vdW": 0.44, "RPBE": 0.7, "range": "0.29 eV, 59% of their mean size (0.03 eV without RPBE)", "signs": "agree"}, "in_rev-vdW-DF2": {"bonded": "Cl to 2 Al", "bonded_on_the_clean_face": "Cl to 1 Al", "bonds_to_the_slab_Å": {"Cl1–Al(s)": [2.43, 2.43]}, "bader_charge_e": -0.84, "work_function_eV": {"the_layer_alone": 4.9, "with_it": 5.12}, "wavenumbers_cm-1": "78 114 225", "to_the_nearest_spectators_Å": ["Cl1–H(l) 3.28", "Cl1–H(l) 3.28", "Cl1–C(l) 3.51"], "structure_Å": "Cl1 0.00 0.00 1.75; Al(s) 0.81 1.16 -0.22; Al(s) -0.82 -1.16 -0.22; H(l) -1.74 -2.73 2.33; H(l) 1.74 2.72 2.33; C(l) -1.83 2.99 1.97"}, "run_times": ["a search for a fragment's layers with the learned potential PET-MAD (140 atoms): 3,608 s on 16 vCPUs (AMD EPYC).", "anneals by molecular dynamics, and relaxations with a learned potential, and not DFT (108 atoms): 121 s on one shared H100.", "relaxations with a learned potential, and not DFT, 2 runs (108 to 109 atoms): 1 s each on one shared H100.", "rev-vdW-DF2 relaxation of a slab in our DFT code, 10 runs (108 to 109 atoms): 53 to 168 s each on 16 vCPUs (AMD EPYC, Intel Xeon).", "rev-vdW-DF2 single point on a slab in our DFT code, with a search for lower electronic states, 4 runs (108 to 109 atoms): 84 to 266 s each on 16 vCPUs (AMD EPYC, Intel Xeon).", "a search for a fragment's poses with the learned potential PET-MAD (85 atoms): 48 s on 16 vCPUs (AMD EPYC).", "a search for a fragment's poses among spectators with the learned potential PET-MAD (109 atoms): 270 s on 16 vCPUs (Intel Xeon).", "r²SCAN+rVV10 single point on a slab in our DFT code, with a search for lower electronic states, 2 runs (108 to 109 atoms): 117 to 163 s each on 16 vCPUs (AMD EPYC).", "optB88-vdW single point on a slab in our DFT code, with a search for lower electronic states, 2 runs (108 to 109 atoms): 41 to 47 s each on 16 vCPUs (AMD EPYC).", "RPBE single point on a slab in our DFT code, with a search for lower electronic states, 2 runs (108 to 109 atoms): 37 to 58 s each on 16 vCPUs (AMD EPYC, Intel Xeon).", "rev-vdW-DF2 force constants of an adsorbate by finite differences in our DFT code (109 atoms): 76 s on 16 vCPUs (AMD EPYC)."]}